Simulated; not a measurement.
{"formula": "RbTi2(PO4)3", "space_group": "R-3c", "property": "a first look at the mean thermal expansion and, from orthorhombic up, each axis's", "method": {"name": "quasi-harmonic phonons in a learned potential, starting from the crystal as relaxed in r²SCAN", "program": "the learned potential PET-OMAD", "settings": {"potential": "PET-OMAD"}, "run_in": "PET-OMAD", "by_quantity": ["bulk modulus: PET-OMAD, Reuss's bound at 300 K, on a structure that the potential relaxed and DFT didn't", "Grüneisen parameter: PET-OMAD, quasi-harmonic to first order, on a structure that the potential relaxed and DFT didn't, at 300 K", "heat capacity: PET-OMAD, quasi-harmonic to first order, at constant pressure, on a structure that the potential relaxed and DFT didn't, at 300 K", "linear thermal expansion: PET-OMAD, quasi-harmonic to first order, on a structure that the potential relaxed and DFT didn't, at 300 K; a mean over directions", "mean linear thermal expansion: PET-OMAD, quasi-harmonic to first order, on a structure that the potential relaxed and DFT didn't; a mean over directions"], "in_general": "The potential, not DFT, relaxes the crystal, whose phonons are calculated with it pulled and pushed. Grüneisen's relation gives the expansion, at the volume of 0 K. A potential's phonons can change erratically with strain. Which axis expands most is often wrong. The potential gives the forces and stresses. Our own scripts relax the crystal and take its compliance and force constants by finite differences, phonopy interpolates those, and the scripts sum over the modes.", "caveats": ["In our test PET-OMAD ranked the axes rightly for only 11 of 22 crystals. It leaves out electrons, spins, defects, melting and other changes of phase, and any anharmonicity beyond the modes' shift with strain.", "This first-order formula was chosen here over the full quasi-harmonic one because it matched measured expansions better, and this crystal may have been among those compared."]}, "caution": "Some of these results are doubtful; see the notes after them.", "structure": {"cell": {"a": 8.335, "c": 23.659}, "sites": [["Rb", "6b", 0, 0, 0], ["Ti", "12c", 0, 0, 0.1511], ["P", "18e", 0.2794, 0, 0.25], ["O", "36f", 0.0314, 0.2011, 0.898], ["O", "36f", 0.0657, 0.2121, 0.1995]], "relaxed_in": "r²SCAN", "starting_structure": "a measured one from the Crystallography Open Database"}, "values": {"mean_linear_thermal_expansion_at_300_K_by_a_learned_potential_in_10⁻⁶/K": -0.8, "mean_linear_thermal_expansion_from_300_to_1000_K_by_a_learned_potential_in_10⁻⁶/K": 0.6, "mean_Grüneisen_parameter_at_300_K_by_a_learned_potential": -0.13, "thermal_pressure_coefficient_at_300_K_by_a_learned_potential_in_MPa/K": -0.26, "Reuss_bulk_modulus_at_300_K_by_a_learned_potential_in_GPa": "113.0 (and 112.9 at 0 K without vibrations)", "heat_capacity_at_constant_pressure_at_300_K_by_a_learned_potential_in_J/(K·mol_of_atoms)": 16.9, "thermal_expansion_along_a_at_300_K_by_a_learned_potential_in_10⁻⁶/K": -0.8, "thermal_expansion_along_b_at_300_K_by_a_learned_potential_in_10⁻⁶/K": -0.8, "thermal_expansion_along_c_at_300_K_by_a_learned_potential_in_10⁻⁶/K": -0.8}, "notes_on_the_results": {"notes": ["Thermal expansion, quasi-harmonic to first order, in the learned potential PET-OMAD, which learned PBEsol. The potential itself relaxed the crystal, to 13.25 Å³ per atom, and every value here is for that structure, which DFT didn't relax. The phonons are on a dense mesh, with the crystal pulled and pushed a little. The axes are those of its cell in R-3c, with a = 8.36 and c = 23.61 Å. The values along them are very unsure: the length of our pulls alone can part two equivalent directions by 10 × 10⁻⁶/K, as it did when hcp Zr was treated as orthorhombic. In our test PET-OMAD ranked the axes rightly for only 11 of 22 crystals. It leaves out electrons, spins, defects, melting and other changes of phase, and any anharmonicity beyond the modes' shift with strain.", "At 300 K the mean linear coefficient is −0.8 × 10⁻⁶/K: −0.8 across c and −0.8 along c. The mean coefficient is −2.5 at 100 K, −1.6 at 200 K, −0.1 at 400 K, 0.3 at 500 K, 0.8 at 700 K, 1.2 at 1000 K and 1.3 at 1300 K, and averages 0.6 from 300 to 1000 K. The modes and the stiffness are kept as at 0 K, so a real crystal's coefficient usually rises further when hot.", "At 300 K the coefficient is the mean Grüneisen parameter, −0.13, times the heat capacity, 2.11 J/(K cm³), over three times the bulk modulus, 113.0 GPa by Reuss's bound, all at the volume that zero-point motion gives at 0 K. The first two multiply to the thermal pressure coefficient, by which the pressure rises at fixed volume: −0.26 MPa/K.", "The lowest third of the modes, at 148 cm⁻¹ on average and with 60% of their kinetic energy on O, have a Grüneisen parameter of −1.18, and add −3.4 × 10⁻⁶/K to the mean coefficient. For the middle third (372 cm⁻¹, 73% on O) those are 0.78 and 1.8, and for the highest (859 cm⁻¹, 67% on O) 0.86 and 0.8.", "Modes with a negative Grüneisen parameter, which stiffen as the crystal swells, take 3.7 × 10⁻⁶/K from the mean coefficient, which is more than the rest adds. They lie at 104 cm⁻¹ on average, with 64% of their kinetic energy on O.", "If the cell were held, the thermal pressure would grow by −0.26 across c and −0.33 along c, in MPa/K. The compliances that turn that into strain, at the volume of 0 K, are S₁₁ + S₁₂ = 7.27, S₁₃ = −3.34 and S₃₃ = 7.68 per TPa.", "Zero-point motion changes the static crystal's volume by +0.63%, and warming to 300 K by a further −0.15%. That takes the bulk modulus from the static crystal's 112.9 GPa to 113.0. The heat capacity at 300 K is 16.9 J/(K·mol of atoms) at constant volume, and 16.9 at constant pressure."], "on_the_method": {"caveats": ["The phonons are on a dense mesh, with the crystal pulled and pushed a little. The axes are those of its cell in R-3c, with a = 8.36 and c = 23.61 Å. The values along them are very unsure: the length of our pulls alone can part two equivalent directions by 10 × 10⁻⁶/K, as it did when hcp Zr was treated as orthorhombic."]}}, "run_times": {"this_calculation": ["The learned potential PET-OMAD, relaxation (36 atoms): 16 s on 4 vCPUs (AMD EPYC).", "The learned potential PET-OMAD, relaxation, and quasi-harmonic phonons in supercells (36-atom unit cell): 4.5 min on 16 vCPUs (AMD EPYC).", "Together these used 73 vCPU-minutes."]}}